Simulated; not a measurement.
{"formula": "Y3Ru2Sn3", "space_group": "C2/m", "property": "plasma frequency and Fermi velocity", "method": {"name": "r²SCAN", "program": "The DFT code and BoltzTraP2 26.3.1", "known_error": "In our tests on 28 metals, its plasma frequencies missed the measured ones by 13% in the median and were mostly too high, most of all in the magnets Fe and FeSn, at 1.7 and 2.6 times the measured."}, "notes": ["BoltzTraP2 interpolated the bands from 2482 irreducible k-points. The sums over the Fermi surface are at 300 K, without spin–orbit coupling. The plasma frequency is Drude's, unscreened. All electrons are taken to have one mean free path λ, which isn't calculated. Correlations that make electrons heavier are left out."], "values": {"plasma_frequency_eV": 3.25, "rms_fermi_velocity_1e5_m_per_s": 4.47, "resistivity_times_mean_free_path_1e-16_ohm_m2": 22.5, "lowest_plasma_frequency_eV": 2.75, "highest_plasma_frequency_eV": 3.8, "resistivity_times_mean_free_path_along_best_axis_1e-16_ohm_m2": 18.6, "resistivity_times_mean_free_path_along_worst_axis_1e-16_ohm_m2": 27.4}, "structure": {"cell": {"a": 15.948, "b": 4.688, "c": 5.167, "beta": 100.54}, "sites": [["Y", "2a", 0, 0, 0], ["Y", "4i", 0.1679, 0, 0.5821], ["Ru", "4i", 0.2091, 0, 0.1022], ["Sn", "2d", 0, 0.5, 0.5], ["Sn", "4i", 0.3639, 0, 0.9301]], "relaxed_in": "r²SCAN", "starting_structure": "a calculated one from the Alexandria database"}, "ground_state": {"method": "r²SCAN", "program": "dft", "energy_above_hull_meV_per_atom": 115, "magnetic_order": "none"}, "notes_on_the_results": {"notes": ["The plasma frequency is 3.80 eV at 3° from [10−1], 3.13 at 20° from the normal to the ab plane and 2.75 along b, with a root mean square of 3.25. On their own k-mesh, these sums have 0.48 states per eV and atom at the Fermi level.", "The resistivity times λ is 18.6 × 10⁻¹⁶ Ω m² at 6° from [10−1], 23.2 at 22° from the normal to the ab plane and 27.4 along b, with a harmonic mean of 22.5."]}, "run_times": {"this_property": ["r²SCAN single point with band energies, 8 runs (8 atoms, 240 k-points): from 7 s (bands at 321 k-points) to 32 s (bands at 1,241 k-points) on 16 vCPUs, summing to 2.2 min.", "BoltzTraP2, band interpolation and Boltzmann transport, 4 runs (8 atoms): from 3 s (3 bands, 112 irreducible k-points) to 32 s (4 bands, 2,482 irreducible k-points) on 4 vCPUs (AMD EPYC), summing to 45 s.", "Together these used 38 vCPU-minutes."]}}